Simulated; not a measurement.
{"property": "core-level binding energies and their shifts (XPS)", "surface": "bare TiN(100)", "species": "HfI4 (hafnium tetraiodide), adsorbed whole. Its Hf is bonded to 1 N of the surface; 4 of its I are each bonded to 1 Ti of the surface.", "structure_from": "r²SCAN+rVV10 in our DFT code relaxed it, after a search with a learned potential. It's the lowest structure found in which the adsorbate stays whole, and its reactions, which may lead lower, weren't searched for. In that functional it lies at -3.92 eV from the clean slab and the free adsorbate.", "series": ["Core levels after adsorption of compounds of Hf on bare TiN(100), changing the ligands", "Core levels after adsorption of the compounds MI4 on bare TiN(100), changing the central atom M", "Core levels after adsorption of HfI4 on the bare (100) faces of cubic nitrides and carbides, changing the compound", "Core levels after adsorption of HfI4 on the metals, nitrides and oxides that meet in selective deposition, changing the surface"], "slab": "The slab was cut from the bulk crystal, with 4 atomic layers. The lowest 2 are held at the bulk's places. Here its cell has 52 Ti, 52 N, Hf and 4 I in all, on 1.16 nm², which makes 0.86 of the added species per nm².", "definition": "A binding energy is the energy that takes one electron out of that atom's core shell, with the other electrons relaxed and the nuclei held, as in the main line of an X-ray photoelectron spectrum (XPS). It counts from the Fermi level. For a shift from a gas, the clean face's work function is added. A shift is this line less the other, so that a positive one is a higher binding energy. Its initial-state part is the change in the depth of the shell's Kohn–Sham level without a hole, and its final-state part is the rest, which is negative where the hole is better screened. Satellites, multiplets and vibrations are left out.", "method": "Plane-wave PAW DFT in VASP 6.6.1, in r²SCAN, RPBE and PBEsol, all on that one structure, with a cutoff of 450 eV, real-space projectors, Gaussian smearing of 0.15 eV, a Γ-centred 3×3 mesh, and the Coulomb kernel cut off across the vacuum. The PAW files are Ti_sv, N_GW, Hf_sv_GW and I. Each energy is the difference of two self-consistent total energies, with and without the hole (ΔSCF). The hole is spherical and has no spin, and the rest of the core is frozen. The runs have no spin. The electron goes to the Fermi level. Our own classical correction, for a charge and its mirror image with the calculated dipole, takes out the repulsion of the hole's periodic images. Charges are Bader's, from critic2, and count the hole's own. They're only a rough guide to a shift, since a hole makes its atom's basin swell, and the border between two atoms of one element moves easily. So a species' gain of Bader electrons overstates what the hole draws from the slab, most of all where its atom is bonded to the surface. A bond here is a distance within about 0.4 Å of the sum of two covalent radii.", "scale": "The calculation gives only differences, so each functional is made to match one measured line of each element, which no shift depends on: Hf 4f7/2 at 14.2 eV from the Fermi level in hafnium (as given by the X-Ray Data Booklet); I 3d5/2 at 627.56 eV in HI gas (as given by Beach, 1985); Ti 2p3/2 at 453.8 eV from the Fermi level in titanium (as given by the X-Ray Data Booklet); N 1s at 405.52 eV in NH3 gas (as given by Jana and Herbert, 2023).", "known_errors": "Our lab check was on faces of metals, clean and with atoms or small molecules. r²SCAN missed 19 measured shifts of the substrate's own top atoms by 0.07 eV on average, or 20% of their mean size (RPBE by 0.06 eV and PBEsol by 0.06 eV), and by 0.1 at most, and had the right sign in 15 of the 15 of 0.2 eV or more. It missed 34 binding energies by 0.20 eV on average, or 0.05% (RPBE by 0.26 eV and PBEsol by 0.27 eV), and by 0.7 at most. In a change of those from one species or surface to another it missed by 0.29 eV, or 23% of the changes' mean size. That met our own marks. It had no case like this one, with such a species on this sort of substrate, so these values' errors may be larger. A transition metal's own line in a compound is less sure: r²SCAN missed 6 measured shifts of Ti, Cr, Fe and Co between gases by 0.45 eV on average, or 18% (HSE06 by 0.30 eV). The scale of Hf and Ti is set in a metallic crystal, and carries over to other materials less well. On such scales r²SCAN's binding energies of gases were off from measurements by -0.1 to +0.1 eV for Sn, -1.2 to -0.3 eV for Ti, -1.1 to -0.3 eV for Cr, +0.3 to +0.4 eV for Fe and +0.2 to +0.9 eV for Co (at most 0.3%), and no other element was tested. A distance between such a line and another element's has that error too, and shifts between like compounds should be surer. On the molecules by which we chose the PAW files, r²SCAN's shifts differed on average from those of all-electron PySCF, whose whole core relaxes, by 0.04 eV for Hf (2%; 3 molecules; 0.25 eV in the final-state part alone), 0.05 eV for I (1%; 3 molecules; 0.32 eV in the final-state part alone), 0.09 eV for Ti (3%; 3 molecules; 0.10 eV in the final-state part alone) and 0.04 eV for N (1%; 8 molecules; 0.02 eV in the final-state part alone). In tests on Al, Cu or Ru, a line moved by 0.02 eV on average and 0.07 at most with the holes twice as far apart, at the same coverage (6 holes, in PBEsol); by 0.01 eV on average and 0.02 at most with a finer k-mesh (6 holes, in PBEsol); by 0.04 eV on average and 0.14 at most with a cutoff of 600 eV and exact projectors (6 holes, in r²SCAN). At the top of a tall species the holes' distance moved one by 0.11 eV. No thicker slab of a metal was tested. No shift of a surface species from a free molecule was checked against measurements, and such a one also has the error of the face's vacuum level. The lines are for this coverage, and include the field of the species in the other cells. In three PBEsol tests outside metals, a quarter of the coverage moved a line by 0.14 to 0.37 eV, or 14 to 27% of the species' change to the vacuum level. A line also depends on its structure: bonds 0.02 Å shorter moved one molecule's Hf 4f by 0.22 eV.", "substrate": {"about": "Its own lines are of a hole in a supercell of 128 atoms of the bulk crystal, at the slab's calculated lattice. The scales' crystals have lattices of their own, so even a pure metal's line can differ a little from the one that sets its scale.", "binding_energy_eV": {"Ti 2p3/2": {"r²SCAN": 454.73, "RPBE": 454.75, "PBEsol": 454.76}, "N 1s": {"r²SCAN": 397.22, "RPBE": 397.22, "PBEsol": 397.43}}, "clean_face's_work_function_eV": {"r²SCAN": 2.71, "RPBE": 2.63, "PBEsol": 2.91}, "work_function_with_the_species_in_r²SCAN_eV": 3.85}, "lines": [{"line": "Hf 4f7/2", "atom": "Hf1", "which_is": "Hf in HfI4, bonded to 4 I, and to N of the surface", "atoms_like_it_with_itself": 1, "bond_lengths_ang": {"I": [2.83, 2.83, 2.83, 2.83], "surface N": [2.05]}, "height_over_the_clean_face's_outermost_heavy_atom_ang": 2.2, "binding_energy_eV": {"r²SCAN": 15.72, "RPBE": 15.56, "PBEsol": 15.5}, "shifts": [{"from": "free HfI4's Hf bonded to 4 I", "eV": {"r²SCAN": -4.86, "RPBE": -4.73, "PBEsol": -4.55}, "initial-state_part_in_r²SCAN_eV": -2.25, "final-state_part_in_r²SCAN_eV": -2.61}], "in_r²SCAN": {"bader_charge_without_and_with_the_hole_e": [1.86, 1.44], "species'_gain_of_bader_electrons_with_the_hole": 1.2, "correction_for_the_hole's_images_already_included_eV": 0.0}}, {"line": "I 3d5/2", "atom": "I2", "which_is": "I in HfI4, bonded to Hf, and to Ti of the surface", "atoms_like_it_with_itself": 4, "bond_lengths_ang": {"Hf": [2.83], "surface Ti": [2.98]}, "height_over_the_clean_face's_outermost_heavy_atom_ang": 2.9, "binding_energy_eV": {"r²SCAN": 620.24, "RPBE": 620.23, "PBEsol": 620.19}, "shifts": [{"from": "free HfI4's I bonded to Hf", "eV": {"r²SCAN": -3.35, "RPBE": -3.37, "PBEsol": -3.22}, "initial-state_part_in_r²SCAN_eV": -1.41, "final-state_part_in_r²SCAN_eV": -1.94}], "in_r²SCAN": {"bader_charge_without_and_with_the_hole_e": [-0.59, -0.04], "species'_gain_of_bader_electrons_with_the_hole": 0.69, "correction_for_the_hole's_images_already_included_eV": -0.02}}, {"line": "Ti 2p3/2", "atom": "Ti3", "which_is": "surface Ti bonded to 5 N, and to I of the species", "atoms_like_it_with_itself": 4, "bond_lengths_ang": {"N": [2.05, 2.08, 2.13, 2.14, 2.23], "species I": [2.98]}, "height_over_the_clean_face's_outermost_heavy_atom_ang": -0.1, "binding_energy_eV": {"r²SCAN": 454.75, "RPBE": 454.76, "PBEsol": 454.76}, "shifts": [{"from": "the substrate's own line", "eV": {"r²SCAN": 0.02, "RPBE": 0.0, "PBEsol": 0.01}, "initial-state_part_in_r²SCAN_eV": 0.08, "final-state_part_in_r²SCAN_eV": -0.06}], "in_r²SCAN": {"bader_charge_without_and_with_the_hole_e": [1.76, 1.39], "correction_for_the_hole's_images_already_included_eV": 0.0}}, {"line": "N 1s", "atom": "N4", "which_is": "surface N bonded to 5 Ti, and to Hf of the species", "atoms_like_it_with_itself": 1, "bond_lengths_ang": {"Ti": [2.13, 2.22, 2.22, 2.23, 2.23], "species Hf": [2.05]}, "height_over_the_clean_face's_outermost_heavy_atom_ang": 0.2, "binding_energy_eV": {"r²SCAN": 397.66, "RPBE": 397.62, "PBEsol": 397.83}, "shifts": [{"from": "the substrate's own line", "eV": {"r²SCAN": 0.44, "RPBE": 0.4, "PBEsol": 0.39}, "initial-state_part_in_r²SCAN_eV": 0.39, "final-state_part_in_r²SCAN_eV": 0.05}], "in_r²SCAN": {"bader_charge_without_and_with_the_hole_e": [-1.89, -1.56], "correction_for_the_hole's_images_already_included_eV": 0.0}}], "agreement_of_the_functionals": {"shifts_whose_sign_they_agree_on": 3, "shifts_whose_sign_they_disagree_on": 0, "other_shifts_within_0.1_eV_of_zero_in_one_or_more": 1, "their_mean_span": "0.13 eV, or 6% of the shifts' mean size"}, "clean_face's_top_atoms'_binding_energies_in_r²SCAN_eV": ["N bonded to 5 Ti, 0.0 Å deep: 396.83", "Ti bonded to 5 N, 0.2 Å deep: 454.80", "N bonded to 6 Ti, 2.2 Å deep: 397.44", "Ti bonded to 6 N, 2.2 Å deep: 454.55"], "structure": {"about": "In Å, with z along the outward normal. The atoms with lines are numbered, and the rest of the species and the slab's nearest atoms follow.", "cell_ang": [[10.77, 0.0, 0.0], [0.0, 10.77, 0.0], [0.0, 0.0, 20.0]], "atoms": ["Hf1 0.00 0.00 0.00", "I2 2.71 0.52 0.64", "Ti3 0.43 -2.17 -2.28", "N4 0.00 0.00 -2.05", "I -2.71 -0.52 0.64", "I -0.51 2.71 0.64", "I 0.52 -2.71 0.64", "N 0.84 -4.18 -2.31", "N 0.41 -2.06 -4.36", "Ti 0.00 0.00 -4.17", "N -1.68 -2.51 -2.29", "N 2.51 -1.68 -2.29", "Ti -2.17 -0.43 -2.28", "Ti -0.43 2.17 -2.28", "Ti 2.17 0.43 -2.28", "Ti 0.83 -4.12 -4.41", "Ti -1.26 -4.57 -2.41", "Ti 2.92 -3.73 -2.40", "Ti -1.64 -2.45 -4.40", "Ti 2.45 -1.64 -4.40", "N 1.68 2.51 -2.29", "N -2.51 1.68 -2.29", "N -2.06 -0.41 -4.36", "N -0.41 2.06 -4.36", "N 2.06 0.41 -4.36", "N -0.84 4.18 -2.31", "N 4.18 0.84 -2.31", "N -4.18 -0.84 -2.31", "N -1.24 -4.56 -4.39"]}, "run_times": ["the ground state of a slab in VASP, in PBEsol and then RPBE and then r²SCAN (109 atoms): 1,974 s on 16 vCPUs (AMD EPYC).", "a core hole of a slab in VASP, in PBEsol and then RPBE and then r²SCAN, 4 runs (109 atoms): 2,320 to 5,621 s each on 16 vCPUs (AMD EPYC)."]}